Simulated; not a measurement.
{"formula": "LaPdPtGa", "space_group": "P-3m1", "property": "relaxed structure and formation energy", "method": {"name": "r²SCAN", "program": "our DFT code", "known_error": "On alloys and other crystals with few anions or none in our tests, it missed measured formation enthalpies by 0.05 eV per atom and volumes by 1.5% on average. Its competing phases and elements may have used any of our builds. Put on one zero, their energies agreed within 0.13 meV per atom in nine of ten, but about one magnetic run in fifty ended in another state."}, "notes": ["A learned potential took the relaxation's first steps, and DFT finished it. No distortion of lower symmetry was looked for, except any that an order of spins or orbitals brings, so the crystal may be unstable against one.", "The values with spin–orbit coupling rest on a further run, with no atom moved. All the others leave it out. In our tests on six compounds, our DFT code and VASP differed by 0.01 eV per atom on average in the coupling's effect on the formation energy.", "The hull is built from a list of measured and predicted phases of these elements, in the same method. Most of those were relaxed by a learned potential and then loosely by DFT, which in a few left the potential's cell as it was.", "In our tests the cohesive energies of 22 transition metals missed by 0.4 eV per atom on average, and a compound carries its elements' errors in proportion.", "The states at the Fermi level are averaged over about 0.1 eV.", "A label such as Ga1 counts that element's sites, in the structure's order.", "The formation energy is relative to double hcp La, fcc Pd (ferromagnetic in r²SCAN, unlike the real metal; the moments lower that metal by about 10 meV per Pd atom), fcc Pt and α-Ga.", "Our list of phases has no other structure of this formula, so none was compared."], "values": {"formation_energy_eV_per_atom": -0.98, "energy_above_hull_meV_per_atom": 49, "cohesive_energy_eV_per_atom": 5.12, "band_gap_eV": 0.0, "states_at_fermi_level_per_eV_per_atom": 0.46, "unenhanced_sommerfeld_coefficient_mJ_per_K2_per_mol_of_atoms": 1.08, "density_g_per_cm3": 10.23, "volume_Å3_per_atom": 20.71, "magnetic_order": "none", "formation_energy_with_spin_orbit_eV_per_atom": -0.963, "band_gap_with_spin_orbit_eV": 0.0, "states_at_fermi_level_with_spin_orbit_per_eV_per_atom": 0.47, "dimensions_of_bonding": 3, "is_polar": false, "nearest_neighbours_Å": {"Pd–Ga": 2.62, "Pt–Ga": 2.65, "La–Pt": 3.06}, "neighbours": {"La": "4 Pt (3 at 3.06 and 1 at 3.12 Å), 4 Pd (1 at 3.10 and 3 at 3.18 Å) and 6 Ga (3 at 3.51 and 3 at 3.57 Å)", "Pd": "3 Ga at 2.62 Å, 3 Pd at 2.82 Å and 4 La (1 at 3.10 and 3 at 3.18 Å)", "Pt": "3 Ga at 2.65 Å, 3 Pt at 2.92 Å and 4 La (3 at 3.06 and 1 at 3.12 Å)", "Ga1": "6 Pt at 2.65 Å and 6 La at 3.51 Å [distorted icosahedron]", "Ga2": "6 Pd at 2.62 Å and 6 La at 3.57 Å [distorted icosahedron]"}, "shortest_distances_of_other_pairs_Å": {"Pd–Pt": 3.6}, "lowest_mixture_of_other_formulas": [{"formula": "La2PdPt3Ga4", "space_group": "P-4m2", "share_of_atoms": 0.5, "formation_energy_eV_per_atom": -1.047, "structure_is_from": "Alexandria"}, {"formula": "La4Pd12Ga", "space_group": "Im-3m", "share_of_atoms": 0.283, "formation_energy_eV_per_atom": -0.866, "structure_is_by_analogy": true}, {"formula": "La2Pt3Ga2", "space_group": "Cmcm", "share_of_atoms": 0.117, "formation_energy_eV_per_atom": -1.138, "structure_is_from": "Alexandria"}, {"formula": "LaPt", "space_group": "Cmcm", "share_of_atoms": 0.1, "formation_energy_eV_per_atom": -1.273, "structure_is_from": "the Materials Project"}], "energy_above_that_mixture_meV_per_atom": 49}, "structure": {"cell": {"a": 4.414, "c": 9.818}, "sites": [["La", "2d", "1/3", "2/3", 0.2452], ["Pd", "2d", "1/3", "2/3", 0.561], ["Pt", "2d", "1/3", "2/3", 0.9279], ["Ga", "1a", 0, 0, 0], ["Ga", "1b", 0, 0, 0.5]], "relaxed_in": "r²SCAN", "before_relaxation": {"source": "a calculated one from the Open Quantum Materials Database", "space_group": "P-3m1", "cell": {"a": 4.463, "c": 9.685}, "sites": [["La", "2d", "1/3", "2/3", 0.2461], ["Pd", "2d", "1/3", "2/3", 0.5675], ["Pt", "2d", "1/3", "2/3", 0.9242], ["Ga", "1a", 0, 0, 0], ["Ga", "1b", 0, 0, 0.5]]}}, "notes_on_the_results": {"notes": ["No lower state came from starting with parallel or opposed spins."]}, "run_times": {"relaxation_and_ground_state": ["The learned potential PET-MAD, first guess at the structure, which DFT may not use (8 atoms): 16 s on 4 vCPUs (Intel Xeon).", "Our DFT code, r²SCAN single point, 8 runs (8 atoms): from 8 s (256 k-points, light settings) to 19 s (243 k-points, spin-polarised, light settings) on 4 vCPUs, summing to 99 s.", "Our DFT code, r²SCAN single point, 4 runs (16 atoms, 128 k-points, spin-polarised, light settings): 8 to 20 s each on 16 vCPUs, summing to 55 s.", "Our DFT code, r²SCAN relaxation (8 atoms, 243 k-points, 5 steps): 15 s on 4 vCPUs (AMD EPYC).", "Our DFT code, r²SCAN single point with band energies (8 atoms, 300 k-points, bands at 191 k-points): 11 s on 16 vCPUs (AMD EPYC).", "Our DFT code, r²SCAN single point with density of states (8 atoms, 144 k-points, 1,152-point k-mesh for the density of states): 18 s on 4 vCPUs (Intel Xeon).", "Our DFT code, r²SCAN+SOC single point with density of states (8 atoms, 144 k-points, 1,152-point k-mesh for the density of states): 12 s on 16 vCPUs (AMD EPYC).", "Together these used 31 vCPU-minutes."]}}